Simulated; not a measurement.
{"formula": "LaSb", "space_group": "Fm-3m", "property": "relaxed structure and ground state", "method": {"name": "LAK", "program": "VASP 6.6.1", "in_general": "The crystal is relaxed with density functional theory in VASP, a plane-wave PAW code, using LAK, a meta-GGA functional, with spin. DFT starts from a learned potential's guess (PET-MAD or PET-OMat) where that lies near the starting structure, and from the starting structure too where the guess goes far. A few collinear magnetic orders are tried wherever a moment survives, and the relaxation keeps the starting symmetry unless such an order lowers it. All this is at 0 K, for perfectly ordered crystals, without zero-point energy, spin–orbit coupling, a Hubbard U or long-range dispersion forces. VASP gives the energies, forces and stresses, and our own optimiser moves the atoms and the cell, with the stress corrected for the finite cutoff."}, "values": {"volume_Å3_per_atom": 37.08, "density_g_per_cm3": 5.84, "formation_energy_eV_per_atom": -1.365, "band_gap_eV": 0.0, "magnetic_order": "none"}, "structure": {"cell": {"a": 6.669}, "sites": [["La", "4a", 0, 0, 0], ["Sb", "4b", 0.5, 0.5, 0.5]], "relaxed_in": "LAK", "starting_structure": "a measured one from the Crystallography Open Database", "before_relaxation": {"space_group": "Fm-3m", "cell": {"a": 6.49}, "sites": [["La", "4a", 0, 0, 0], ["Sb", "4b", 0.5, 0.5, 0.5]]}}, "measured": ["Measured at an unlisted temperature: a = 6.490 Å (Abdusalyamova et al., Journal of the Less-Common Metals 166, 221, 1990; COD 1537613). The relaxed volume is 8.5% larger."], "notes_on_the_results": {"notes": ["Relaxed LaSb: space group Fm-3m, 2 atoms in the primitive cell, 37.08 Å³ per atom, 5.84 g/cm³", "Neighbours: La has 6 Sb at 3.33 Å [octahedron]. Sb has 6 La at 3.33 Å [octahedron].", "Formation energy: −1.365 eV per atom, from double hcp La (space group P6_3/mmc, antiferromagnetic in LAK, unlike the real metal) and rhombohedral Sb (space group R-3m).", "Magnetism: no moments. No lower state came from starting with parallel spins.", "Band gap (LAK): none, as the valence and conduction bands overlap, by at least 0.05 eV. The density of states at the Fermi level, averaged over about 0.1 eV, is 0.04 per eV per atom."]}, "run_times": {"this_calculation": ["VASP, LAK single point, 3 runs (2 atoms, light settings): from 40 s (8×8×8 k-mesh) to 81 s (8×8×8 k-mesh, spin-polarised) on 4 vCPUs (AMD EPYC), summing to 2.9 min.", "The learned potential PET-OMat, finite-difference Hessian to precondition DFT's relaxation, 2 runs (2 atoms): 8 to 10 s each on 4 vCPUs (Intel Xeon).", "VASP, LAK relaxation, 2 runs (2 atoms): 3.0 min (11×11×11 k-mesh, 3 steps) and 3.4 min (9×9×9 k-mesh, 4 steps) on 4 vCPUs (AMD EPYC).", "VASP, LAK single point with band energies (2 atoms, 9×9×9 k-mesh, bands at 252 k-points): 3.7 min on 4 vCPUs (AMD EPYC).", "Together these used 53 vCPU-minutes."]}}